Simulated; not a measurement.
{"material": "amorphous SiO₂/largely crystalline HfO₂ with an oxide layer of Te", "family": "dipole layers between amorphous silica and largely crystalline hafnia", "design": {"dopant": "Te", "codopant": null, "share": 50}, "added_cations_1e14_per_cm2": {"Te": 7.26}, "method": "Learned potentials made this structure. NEP89 quenched the two films, and PET-MAD relaxed them, and then, with every mass set to 25 u, melted the middle of the stack at 5000 K, held it at 3200 K for 4.5 ps, cooled it to 1400 K in 9 ps and then to 100 K, and relaxed it. r²SCAN at 500 eV (PAW, Γ point, dipole correction) then relaxed it for up to 12 steps, towards 0.12 eV/Å. Atoms tagged 0 stayed where the potentials put them, and those tagged 2 moved as one body. The undoped stacks' and crystalline oxides' values were calculated beforehand in the DFT code, with the same PAW files. A threshold shift is the vacuum step of a blank, which is the same stack with a layer of HfO₂, less this stack's.", "check_against_measurements": "This method missed its check: for six elements, differences between mean shifts were 0.32 V off, where 0.25 was allowed and predicting no change gives 0.44. That supports a large change's direction, and not its size. The other quantities are unchecked. No measured shift was compared for Te.", "limits": "There is no silicon channel, gate metal or fixed charge, and the layer was put at the interface by hand. The potentials have no explicit long-range electrostatics. PET-MAD's energies favour large dipoles more than r²SCAN's do, so it probably exaggerates differences between layers. The slab's free faces can set its gap. The melt's height is fixed by an assumed volume for each oxide, which the added thickness mostly repeats.", "note": "This is one small glass. Its step scatters from glass to glass by 0.6 to 1.2 V, depending on the layer, so only the mean of many is a prediction. A state's shares are as the DFT code divides it among the atoms, and another division would give other shares.", "zero_of_the_shifts": "The blank only adds HfO₂ to HfO₂, which should shift nothing, yet its vacuum step lies 0.26 ± 0.05 V from that of the stack with no layer, for an unknown cause. So the zero of these shifts is unsure by about that much, and those from the blank were mostly more negative than the measured ones.", "threshold_shift_of_all_cells_V": {"mean": -0.907, "standard_error": 0.072, "cells": 128, "mean_from_the_stack_with_no_layer": -0.642}, "r2SCAN": {"vacuum_step_hafnia_less_silica_eV": -1.452, "slab_gap_eV": 2.834, "highest_filled_state_shares": {"O": 0.85, "Si": 0.01, "Hf": 0.0, "Te": 0.14}, "lowest_empty_state_shares": {"O": 0.42, "Si": 0.01, "Hf": 0.05, "Te": 0.53}, "threshold_shift_V": -0.453, "largest_force_left_eV_per_angstrom": 0.094, "dopants": {"Te": {"effective_coordination_number": 3.4, "oxygen_bond_angstrom": 1.926, "share_of_its_oxygens_on_Si": 0.4, "share_of_its_oxygens_on_Hf": 0.4}}, "Si_O_Si_bridges": 43, "oxygens_on_one_Si": 10, "O_O_bonds": 0}, "structure_from_the_learned_potentials": {"cell_angstrom": [10.5, 10.5, 30.0], "elements": "O O O O O Si O Si O O O O Si O Si O Si O Si O O O O Si O Si Si Si O Si O O O Si O Si Si O Si Si O O Si O O Si O Si O O O O O O O Si Si O O O O Si O O O O O O Si O O Si O Hf O O O O Hf Hf O O Hf O O Hf O O Hf O Hf O O O O O Hf O Hf O O O O O O O Hf O O O Hf Hf Hf O O Hf O Hf Hf O O O Hf Hf Hf O O O O O O Hf Hf Hf O O Hf O O O O O O Hf O Te O O O Te O O O Te O O O Te Te O Te O Te O O O Te O", "tags": "000101110101011001100000000101101110000000101101110011000101111110111101122221211211221121212222121122221221211221121212221111222112111211111212111111111111111111111111", "positions_angstrom": [[1.98, 3.914, 7.848], [7.871, 2.614, 7.966], [5.545, 5.747, 6.47], [2.768, 9.887, 10.579], [4.013, 0.08, 5.89], [0.764, 1.705, 11.66], [4.028, 5.094, 10.537], [0.15, 4.817, 11.398], [9.98, 6.447, 5.088], [0.108, 7.656, 19.439], [4.756, 4.007, 8.238], [5.339, 2.803, 10.631], [0.583, 4.335, 8.578], [6.326, 9.067, 10.336], [3.151, 10.492, 12.035], [0.914, 9.46, 8.828], [7.845, 2.907, 6.351], [0.54, 3.298, 11.785], [1.932, 0.09, 9.398], [8.814, 4.104, 5.83], [8.344, 1.584, 5.516], [6.611, 7.559, 8.147], [1.002, 4.284, 5.434], [5.262, 9.753, 6.506], [1.362, 9.98, 6.314], [8.335, 0.04, 6.038], [10.143, 5.045, 5.929], [8.55, 0.512, 11.372], [5.351, 8.254, 5.883], [4.118, 6.671, 10.956], [9.863, 1.084, 12.164], [2.798, 0.661, 8.142], [0.854, 5.097, 9.972], [7.354, 4.415, 14.091], [4.712, 6.93, 16.529], [9.176, 7.733, 5.727], [5.084, 4.227, 6.668], [10.095, 8.07, 7.023], [2.203, 3.553, 6.26], [0.196, 9.522, 7.379], [6.27, 3.27, 6.1], [4.989, 9.603, 8.093], [5.65, 1.807, 11.876], [9.394, 0.018, 7.293], [8.782, 0.824, 9.777], [5.16, 4.204, 9.805], [2.123, 1.965, 5.955], [2.588, 7.777, 13.156], [4.605, 0.597, 11.806], [4.348, 7.485, 9.56], [6.756, 10.362, 6.377], [8.835, 9.25, 5.109], [6.446, 9.139, 13.31], [2.036, 1.12, 12.511], [10.26, 2.956, 8.75], [2.582, 0.539, 6.542], [6.294, 7.138, 6.6], [7.158, 1.208, 11.89], [7.734, 7.048, 5.919], [3.904, 10.109, 18.97], [8.324, 3.136, 10.479], [7.741, 4.511, 11.034], [5.334, 6.963, 11.974], [1.04, 8.03, 13.573], [1.14, 1.301, 10.132], [10.331, 5.324, 7.531], [5.323, 2.474, 13.359], [9.105, 5.377, 11.204], [8.843, 2.324, 9.195], [6.604, 5.0, 9.985], [3.7, 4.014, 5.852], [5.56, 8.432, 9.061], [8.782, 5.112, 14.351], [1.864, 7.358, 23.384], [5.362, 0.675, 24.912], [0.114, 0.988, 23.085], [5.36, 3.482, 24.85], [1.972, 10.141, 20.796], [8.865, 2.108, 23.379], [5.311, 1.04, 19.594], [2.061, 4.847, 20.7], [1.862, 0.675, 24.907], [3.702, 3.643, 20.853], [3.613, 2.279, 19.35], [5.365, 8.735, 24.858], [5.365, 7.359, 23.388], [7.353, 7.456, 15.885], [8.534, 2.17, 17.673], [3.615, 10.023, 24.483], [3.94, 1.037, 15.106], [0.115, 10.025, 24.481], [5.346, 10.209, 21.078], [3.613, 0.989, 23.092], [8.864, 5.922, 24.909], [5.359, 5.921, 24.912], [7.118, 8.767, 22.907], [0.098, 3.737, 20.783], [0.113, 6.241, 23.09], [8.98, 1.122, 19.474], [1.93, 7.644, 21.284], [1.862, 5.921, 24.905], [3.613, 6.242, 23.089], [1.86, 3.482, 24.844], [7.113, 6.243, 23.096], [5.828, 9.445, 17.083], [3.607, 3.511, 22.894], [0.111, 4.771, 24.474], [0.07, 10.422, 19.136], [0.113, 8.762, 22.903], [5.433, 7.74, 21.234], [8.885, 6.348, 19.547], [3.61, 4.772, 24.476], [5.362, 2.107, 23.383], [8.857, 4.945, 21.102], [7.138, 0.108, 19.262], [7.115, 10.025, 24.488], [5.413, 2.317, 21.274], [1.862, 2.107, 23.376], [7.107, 9.027, 20.799], [1.867, 8.733, 24.853], [8.862, 3.483, 24.848], [0.108, 3.513, 22.891], [1.738, 6.463, 19.564], [3.734, 8.868, 20.802], [4.068, 8.543, 17.518], [2.709, 9.248, 16.291], [7.112, 3.516, 22.896], [7.114, 0.992, 23.098], [8.865, 8.734, 24.861], [7.442, 7.903, 18.917], [0.596, 6.2, 15.316], [7.112, 4.772, 24.48], [7.002, 3.936, 20.784], [1.825, 1.159, 19.421], [8.888, 10.158, 21.018], [8.868, 0.676, 24.909], [0.145, 9.117, 20.797], [0.055, 5.105, 19.238], [1.817, 2.35, 21.252], [5.702, 2.179, 16.717], [0.215, 2.411, 19.294], [3.622, 8.765, 22.902], [8.714, 7.626, 21.213], [8.865, 7.361, 23.389], [6.037, 5.172, 14.753], [5.361, 7.006, 14.746], [5.245, 4.851, 20.73], [3.436, 7.567, 19.161], [6.474, 2.736, 19.111], [7.178, 3.456, 17.452], [9.348, 6.421, 17.423], [0.616, 5.65, 12.7], [8.796, 2.399, 21.067], [7.094, 8.181, 11.903], [7.386, 2.949, 14.845], [1.815, 6.03, 17.566], [3.184, 9.314, 13.133], [7.605, 8.76, 17.154], [2.234, 0.464, 15.659], [7.567, 4.886, 18.984], [10.051, 6.739, 13.858], [8.61, 9.436, 11.623], [0.209, 5.222, 16.967], [2.736, 7.129, 11.668], [3.437, 6.882, 14.217], [2.009, 1.248, 17.32], [5.94, 1.491, 14.929], [7.091, 4.312, 12.489]]}, "structure_after_r2SCAN": {"cell_angstrom": [10.5, 10.5, 30.0], "elements": "O O O O O Si O Si O O O O Si O Si O Si O Si O O O O Si O Si Si Si O Si O O O Si O Si Si O Si Si O O Si O O Si O Si O O O O O O O Si Si O O O O Si O O O O O O Si O O Si O Hf O O O O Hf Hf O O Hf O O Hf O O Hf O Hf O O O O O Hf O Hf O O O O O O O Hf O O O Hf Hf Hf O O Hf O Hf Hf O O O Hf Hf Hf O O O O O O Hf Hf Hf O O Hf O O O O O O Hf O Te O O O Te O O O Te O O O Te Te O Te O Te O O O Te O", "tags": "000101110101011001100000000101101110000000101101110011000101111110111101122221211211221121212222121122221221211221121212221111222112111211111212111111111111111111111111", "positions_angstrom": [[1.98, 3.914, 7.848], [7.871, 2.614, 7.966], [5.545, 5.747, 6.47], [2.808, 9.891, 10.564], [4.013, 0.08, 5.89], [0.804, 1.692, 11.673], [4.104, 5.076, 10.563], [0.202, 4.808, 11.419], [9.98, 6.447, 5.088], [0.297, 7.895, 19.568], [4.756, 4.007, 8.238], [5.437, 2.808, 10.638], [0.583, 4.335, 8.578], [6.329, 9.088, 10.329], [3.21, 10.497, 12.013], [0.914, 9.46, 8.828], [7.845, 2.907, 6.351], [0.586, 3.288, 11.828], [1.94, 0.084, 9.399], [8.814, 4.104, 5.83], [8.344, 1.584, 5.516], [6.611, 7.559, 8.147], [1.002, 4.284, 5.434], [5.262, 9.753, 6.506], [1.362, 9.98, 6.314], [8.335, 0.04, 6.038], [10.143, 5.045, 5.929], [8.602, 0.48, 11.353], [5.351, 8.254, 5.883], [4.178, 6.658, 10.952], [9.902, 1.06, 12.164], [2.798, 0.661, 8.142], [0.899, 5.067, 9.983], [7.375, 4.626, 14.073], [4.687, 7.103, 16.558], [9.176, 7.733, 5.727], [5.084, 4.227, 6.668], [10.095, 8.07, 7.023], [2.203, 3.553, 6.26], [0.196, 9.522, 7.379], [6.27, 3.27, 6.1], [4.989, 9.603, 8.093], [5.729, 1.808, 11.892], [9.394, 0.018, 7.293], [8.814, 0.839, 9.769], [5.219, 4.195, 9.796], [2.123, 1.965, 5.955], [2.664, 7.799, 13.116], [4.647, 0.638, 11.804], [4.373, 7.469, 9.552], [6.756, 10.362, 6.377], [8.835, 9.25, 5.109], [6.669, 9.05, 13.287], [2.08, 1.097, 12.519], [10.26, 2.956, 8.75], [2.582, 0.539, 6.542], [6.294, 7.138, 6.6], [7.218, 1.165, 11.903], [7.734, 7.048, 5.919], [4.101, 10.328, 19.043], [8.338, 3.141, 10.503], [7.784, 4.546, 11.019], [5.38, 7.003, 11.972], [1.107, 8.11, 13.438], [1.166, 1.301, 10.141], [10.331, 5.324, 7.531], [5.447, 2.482, 13.378], [9.169, 5.379, 11.186], [8.841, 2.342, 9.202], [6.659, 5.01, 9.94], [3.7, 4.014, 5.852], [5.568, 8.438, 9.06], [8.784, 5.359, 14.337], [2.08, 7.61, 23.484], [5.577, 0.928, 25.012], [0.329, 1.241, 23.185], [5.576, 3.735, 24.95], [2.199, 10.381, 20.904], [9.08, 2.36, 23.479], [5.516, 1.26, 19.662], [2.288, 5.076, 20.741], [2.077, 0.928, 25.007], [3.927, 3.883, 20.954], [3.827, 2.51, 19.46], [5.581, 8.988, 24.958], [5.581, 7.612, 23.488], [7.358, 7.45, 16.019], [8.745, 2.442, 17.795], [3.83, 10.276, 24.583], [4.229, 1.102, 15.288], [0.331, 10.278, 24.581], [5.542, 10.447, 21.16], [3.829, 1.242, 23.192], [9.08, 6.175, 25.009], [5.575, 6.174, 25.011], [7.334, 9.02, 23.006], [0.31, 3.983, 20.87], [0.329, 6.494, 23.189], [9.206, 1.349, 19.574], [2.141, 7.871, 21.368], [2.078, 6.174, 25.005], [3.829, 6.495, 23.189], [2.076, 3.735, 24.944], [7.329, 6.496, 23.196], [6.02, 9.524, 17.218], [3.823, 3.764, 22.994], [0.327, 5.024, 24.574], [0.298, 10.653, 19.241], [0.329, 9.015, 23.003], [5.645, 7.985, 21.333], [9.078, 6.587, 19.69], [3.825, 5.024, 24.575], [5.578, 2.36, 23.482], [9.062, 5.192, 21.232], [7.357, 0.353, 19.363], [7.331, 10.278, 24.587], [5.638, 2.55, 21.366], [2.078, 2.36, 23.476], [7.315, 9.28, 20.897], [2.083, 8.986, 24.953], [9.078, 3.736, 24.948], [0.324, 3.766, 22.991], [1.924, 6.704, 19.635], [3.95, 9.087, 20.889], [4.205, 8.747, 17.585], [2.822, 9.487, 16.383], [7.327, 3.769, 22.996], [7.33, 1.245, 23.198], [9.081, 8.987, 24.961], [7.613, 8.089, 19.042], [0.535, 6.556, 15.335], [7.328, 5.025, 24.58], [7.21, 4.152, 20.882], [2.049, 1.397, 19.534], [9.11, 10.407, 21.12], [9.084, 0.929, 25.009], [0.367, 9.363, 20.904], [0.246, 5.364, 19.332], [2.035, 2.596, 21.353], [5.959, 2.337, 16.792], [0.435, 2.65, 19.398], [3.838, 9.018, 23.002], [8.915, 7.879, 21.329], [9.081, 7.614, 23.489], [6.022, 5.358, 14.699], [5.352, 7.172, 14.786], [5.473, 5.086, 20.841], [3.631, 7.782, 19.24], [6.618, 2.99, 19.177], [7.371, 3.681, 17.551], [9.475, 6.762, 17.563], [0.632, 5.643, 12.746], [8.999, 2.643, 21.147], [7.176, 8.135, 11.807], [7.467, 3.173, 14.837], [1.897, 6.407, 17.588], [3.318, 9.308, 13.097], [7.771, 8.771, 17.204], [2.456, 0.726, 15.773], [7.816, 5.066, 19.072], [10.088, 6.894, 13.745], [8.686, 9.393, 11.525], [0.313, 5.594, 16.995], [2.787, 7.091, 11.659], [3.472, 6.9, 14.214], [2.248, 1.501, 17.426], [6.165, 1.655, 14.994], [7.124, 4.439, 12.478]]}, "run_times": ["melt and quench of 2 cells with the learned potential PET-MAD, 64 runs (168 atoms): 2,813 to 6,024 s each on 4 vCPUs (AMD EPYC, Intel Xeon).", "r²SCAN relaxation, 128 runs (168 atoms): 122 to 810 s each on 16 vCPUs (AMD EPYC, Intel Xeon).", "HSE06 single point, 4 runs (168 atoms): 427 to 714 s each on 16 vCPUs (AMD EPYC, Intel Xeon)."]}